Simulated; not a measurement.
{"formula": "ScTaRu2", "space_group": "P4/mmm", "property": "surface energy and work function", "of": {"face": "(0 0 1)", "termination": "half a plane of Sc, with Ru at 1.68 Å beneath it as cut"}, "method": {"name": "r²SCAN on a slab", "program": "our DFT code", "known_error": "In our r²SCAN tests, work functions were 0.2 eV too low on average and up to 0.7 (37 faces of 16 crystals), and five elements' mean surface energies within 21% of measurement; compounds' are untested."}, "notes": ["The surface stress is rough: in our test on one face of a metal, it went from 0.8 to 1.9 N/m with the mesh and the thickness.", "The cut leaves half of one plane on each side, and a face that ends in a whole plane can have very different values.", "The cut breaks 39.9 Sc–Ru (2.80 Å), 20.0 Sc–Sc (3.16 Å) and 10.0 Sc–Ta (3.20 Å) bonds per nm², for the two new faces together.", "The slab is bare and stoichiometric. A learned potential (PET-OMat) chose its cut and starting positions, from which r²SCAN relaxed it. A reconstruction may have been missed, and no other thickness was tried.", "The values leave out spin–orbit coupling."], "values": {"surface_energy_J_per_m2": 2.57, "work_function_eV": 2.67, "tensile_surface_stress_averaged_over_directions_N_per_m": 4.0, "outer_atoms_move_out_from_slab_middle_A": {"Sc": -0.17}}, "structure": {"cell": {"a": 3.165, "c": 6.397}, "sites": [["Sc", "1a", 0, 0, 0], ["Ta", "1b", 0, 0, 0.5], ["Ru", "2h", 0.5, 0.5, 0.2623]], "relaxed_in": "r²SCAN", "starting_structure": "a calculated one from the Open Quantum Materials Database", "slab": {"atoms": 16, "thickness_A": 12.8, "surface_cell": {"a": 4.48, "b": 4.48, "gamma": 90.0}}}, "ground_state": {"method": "r²SCAN", "program": "our DFT code", "energy_above_hull_meV_per_atom": 0, "magnetic_order": "none"}, "repeats": [{"of": "a slab", "report": ["VASP repeated this slab, with its atoms where our DFT code left them. Its figures, with our DFT code's in brackets, are: surface energy 2.57 J/m² (2.57 J/m²); surface stress 3.9 N/m (4.0 N/m); work function 2.67 eV (2.67 eV).", "Its runs were for 2 slabs together."]}], "notes_on_the_results": {"notes": ["Another cut of this face gives 2.41 J/m², as the mean of its two sides."]}, "run_times": {"this_property": ["The learned potential PET-OMat, first guess at the structure, which DFT may not use (4 atoms): 6 s on 4 vCPUs (Intel Xeon).", "The learned potential PET-OMat, screening and relaxations of candidate slabs, 3 runs (at most 112 atoms): from 19 s (1 face) to 1.8 min (14 faces) on 16 vCPUs, summing to 2.6 min.", "Our DFT code, r²SCAN relaxation in a fixed cell (8 atoms, 144 k-points, cell with vacuum, 4 steps): 36 s on 4 vCPUs (Intel Xeon).", "Our DFT code, r²SCAN relaxation in a fixed cell, 4 runs (cell with vacuum): from 8 s (16 atoms, 81 k-points, 4 steps) to 1.8 min (48 atoms, 36 k-points, 5 steps) on 16 vCPUs, summing to 3.3 min.", "Our DFT code, r²SCAN single point, 6 runs: from 16 s (4 atoms, 3,564 k-points) to 62 s (8 atoms, 1,656 k-points) on 4 vCPUs (Intel Xeon), summing to 3.6 min.", "Our DFT code, r²SCAN single point, 4 runs: from 15 s (8 atoms, 1,701 k-points) to 1.7 min (48 atoms, 72 k-points, cell with vacuum) on 16 vCPUs (Intel Xeon), summing to 4.1 min.", "Together these used 3.0 vCPU-hours.", "These runs were for 5 cuts of its faces together."]}}